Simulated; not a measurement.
{"series": "Responses to fields and strains: Fluorite oxides with 1 Mg on cation sites and 1 anion vacancy, in a cell of 32 formula units, stress-free", "what_changes": "the host", "about": "These values are gathered from the members' own records, and the series may have further members that aren't given here. A pair of members is compared in the methods that have both. The methods disagree on it if two put it in opposite orders, each by more than any stated margin, and it's otherwise too close to tell if one is within that margin. Signs are counted likewise. A percentage is null where the mean size is within the margin. Agreement between methods doesn't show that they're right.", "quantities": [{"quantity": "the polar phase's mean static permittivity", "methods_and_checks": ["DFT, for one domain at 0 K, from structures that the learned potential PET-MAD proposed. Each functional has its own relaxations. Against measurements, the static permittivity of stress-free cells in r²SCAN+rVV10 had errors of −31 to +145% (8 values) in HfO2 and its alloys and −11 to +27% (6 values) in ZrO2 and its alloys."], "members": [{"member": "Hf0.5Zr0.5O2", "r²SCAN+rVV10": 22.9, "r²SCAN": 23.6, "PBEsol": 24.2, "LDA": 22.8, "HSE06": 22.7}, {"member": "HfO2", "r²SCAN+rVV10": 20.7, "r²SCAN": 21.4, "PBEsol": 22.0, "LDA": 20.9, "HSE06": 20.6}, {"member": "ZrO2", "r²SCAN+rVV10": 24.9, "r²SCAN": 25.7, "PBEsol": 26.2, "LDA": 24.6, "HSE06": 24.7}, {"member": "Hf0.75Zr0.25O2", "r²SCAN+rVV10": 21.7, "r²SCAN": 22.4, "PBEsol": 23.0, "LDA": 21.8, "HSE06": 21.6}, {"member": "Hf0.25Zr0.75O2", "r²SCAN+rVV10": 24.0, "r²SCAN": 24.8, "PBEsol": 25.3, "LDA": 23.8, "HSE06": 23.7}], "agreement": {"margin": 0.2, "all methods": {"on_each_member's_sign": {"agree": 5, "disagree": 0}, "on_each_pair's_order": {"agree": 10, "disagree": 0}}, "r²SCAN against r²SCAN+rVV10": {"on_each_member's_sign": {"agree": 5, "disagree": 0}, "on_each_pair's_order": {"agree": 10, "disagree": 0}, "mean_difference": 0.74, "mean_absolute_difference_as_percent_of_the_mean_size": 3.2, "mean_absolute_difference_in_changes_between_members_as_percent_of_their_mean_size": 2.8}, "PBEsol against r²SCAN+rVV10": {"on_each_member's_sign": {"agree": 5, "disagree": 0}, "on_each_pair's_order": {"agree": 10, "disagree": 0}, "mean_difference": 1.3, "mean_absolute_difference_as_percent_of_the_mean_size": 5.7, "mean_absolute_difference_in_changes_between_members_as_percent_of_their_mean_size": 0.0}, "LDA against r²SCAN+rVV10": {"on_each_member's_sign": {"agree": 5, "disagree": 0}, "on_each_pair's_order": {"agree": 10, "disagree": 0}, "mean_difference": -0.06, "mean_absolute_difference_as_percent_of_the_mean_size": 0.8, "mean_absolute_difference_in_changes_between_members_as_percent_of_their_mean_size": 12.1}, "HSE06 against r²SCAN+rVV10": {"on_each_member's_sign": {"agree": 5, "disagree": 0}, "on_each_pair's_order": {"agree": 10, "disagree": 0}, "mean_difference": -0.18, "mean_absolute_difference_as_percent_of_the_mean_size": 0.8, "mean_absolute_difference_in_changes_between_members_as_percent_of_their_mean_size": 4.7}}}, {"quantity": "the polar phase's e33, in C/m²", "methods_and_checks": ["DFT, for one domain at 0 K, from structures that the learned potential PET-MAD proposed. Each functional has its own relaxations. Signs are for an axis along the polarisation, as counted from the fluorite structure. This quantity wasn't checked against measurements in HfO2 or ZrO2."], "members": [{"member": "Hf0.5Zr0.5O2", "r²SCAN+rVV10": -1.34, "r²SCAN": -1.21, "PBEsol": -1.27, "LDA": -1.44, "HSE06": -1.19}, {"member": "HfO2", "r²SCAN+rVV10": -1.25, "r²SCAN": -1.15, "PBEsol": -1.2, "LDA": -1.33, "HSE06": -1.18}, {"member": "ZrO2", "r²SCAN+rVV10": -1.47, "r²SCAN": -1.31, "PBEsol": -1.38, "LDA": -1.6, "HSE06": -1.24}, {"member": "Hf0.75Zr0.25O2", "r²SCAN+rVV10": -1.29, "r²SCAN": -1.18, "PBEsol": -1.23, "LDA": -1.39, "HSE06": -1.19}, {"member": "Hf0.25Zr0.75O2", "r²SCAN+rVV10": -1.42, "r²SCAN": -1.28, "PBEsol": -1.34, "LDA": -1.54, "HSE06": -1.23}], "agreement": {"margin": 0.015, "all methods": {"on_each_member's_sign": {"agree": 5, "disagree": 0}, "on_each_pair's_order": {"agree": 6, "disagree": 0, "too_close_to_tell": 4}}, "r²SCAN against r²SCAN+rVV10": {"on_each_member's_sign": {"agree": 5, "disagree": 0}, "on_each_pair's_order": {"agree": 10, "disagree": 0}, "mean_difference": 0.128, "mean_absolute_difference_as_percent_of_the_mean_size": 9.5, "mean_absolute_difference_in_changes_between_members_as_percent_of_their_mean_size": 26.3}, "PBEsol against r²SCAN+rVV10": {"on_each_member's_sign": {"agree": 5, "disagree": 0}, "on_each_pair's_order": {"agree": 10, "disagree": 0}, "mean_difference": 0.07, "mean_absolute_difference_as_percent_of_the_mean_size": 5.2, "mean_absolute_difference_in_changes_between_members_as_percent_of_their_mean_size": 17.5}, "LDA against r²SCAN+rVV10": {"on_each_member's_sign": {"agree": 5, "disagree": 0}, "on_each_pair's_order": {"agree": 10, "disagree": 0}, "mean_difference": -0.106, "mean_absolute_difference_as_percent_of_the_mean_size": 7.8, "mean_absolute_difference_in_changes_between_members_as_percent_of_their_mean_size": 21.1}, "HSE06 against r²SCAN+rVV10": {"on_each_member's_sign": {"agree": 5, "disagree": 0}, "on_each_pair's_order": {"agree": 6, "disagree": 0, "too_close_to_tell": 4}, "mean_difference": 0.148, "mean_absolute_difference_as_percent_of_the_mean_size": 10.9, "mean_absolute_difference_in_changes_between_members_as_percent_of_their_mean_size": 71.9}}}, {"quantity": "the polar phase's d33 with its plane clamped, in pm/V", "methods_and_checks": ["DFT, for one domain at 0 K, from structures that the learned potential PET-MAD proposed. Each functional has its own relaxations. Signs are for an axis along the polarisation, as counted from the fluorite structure. This quantity wasn't checked against measurements in HfO2 or ZrO2."], "members": [{"member": "Hf0.5Zr0.5O2", "r²SCAN+rVV10": -3.45, "r²SCAN": -3.11, "PBEsol": -3.4, "LDA": -3.73, "HSE06": -3.0}, {"member": "HfO2", "r²SCAN+rVV10": -3.11, "r²SCAN": -2.87, "PBEsol": -3.13, "LDA": -3.32, "HSE06": -2.92}, {"member": "ZrO2", "r²SCAN+rVV10": -3.95, "r²SCAN": -3.51, "PBEsol": -3.83, "LDA": -4.3, "HSE06": -3.21}, {"member": "Hf0.75Zr0.25O2", "r²SCAN+rVV10": -3.27, "r²SCAN": -2.98, "PBEsol": -3.26, "LDA": -3.53, "HSE06": -2.95}, {"member": "Hf0.25Zr0.75O2", "r²SCAN+rVV10": -3.74, "r²SCAN": -3.35, "PBEsol": -3.64, "LDA": -4.05, "HSE06": -3.13}], "agreement": {"margin": 0.05, "all methods": {"on_each_member's_sign": {"agree": 5, "disagree": 0}, "on_each_pair's_order": {"agree": 8, "disagree": 0, "too_close_to_tell": 2}}, "r²SCAN against r²SCAN+rVV10": {"on_each_member's_sign": {"agree": 5, "disagree": 0}, "on_each_pair's_order": {"agree": 10, "disagree": 0}, "mean_difference": 0.34, "mean_absolute_difference_as_percent_of_the_mean_size": 9.7, "mean_absolute_difference_in_changes_between_members_as_percent_of_their_mean_size": 23.3}, "PBEsol against r²SCAN+rVV10": {"on_each_member's_sign": {"agree": 5, "disagree": 0}, "on_each_pair's_order": {"agree": 10, "disagree": 0}, "mean_difference": 0.052, "mean_absolute_difference_as_percent_of_the_mean_size": 1.7, "mean_absolute_difference_in_changes_between_members_as_percent_of_their_mean_size": 17.2}, "LDA against r²SCAN+rVV10": {"on_each_member's_sign": {"agree": 5, "disagree": 0}, "on_each_pair's_order": {"agree": 10, "disagree": 0}, "mean_difference": -0.282, "mean_absolute_difference_as_percent_of_the_mean_size": 8.0, "mean_absolute_difference_in_changes_between_members_as_percent_of_their_mean_size": 15.3}, "HSE06 against r²SCAN+rVV10": {"on_each_member's_sign": {"agree": 5, "disagree": 0}, "on_each_pair's_order": {"agree": 8, "disagree": 0, "too_close_to_tell": 2}, "mean_difference": 0.462, "mean_absolute_difference_as_percent_of_the_mean_size": 13.2, "mean_absolute_difference_in_changes_between_members_as_percent_of_their_mean_size": 64.7}}}, {"quantity": "the tetragonal phase's mean static permittivity", "methods_and_checks": ["DFT, for one domain at 0 K, from structures that the learned potential PET-MAD proposed. Each functional has its own relaxations. Against measurements, the static permittivity of stress-free cells in r²SCAN+rVV10 had errors of −31 to +145% (8 values) in HfO2 and its alloys and −11 to +27% (6 values) in ZrO2 and its alloys."], "members": [{"member": "Hf0.5Zr0.5O2", "note": "Its own record lists a doubt. In r²SCAN+rVV10 the tetragonal cell would deform if it were wholly free, so its permittivity is only that of a held cell. The other methods weren't tested for that.", "PBEsol": 68.9, "LDA": 45.2, "HSE06": 66.4}, {"member": "HfO2", "note": "In r²SCAN+rVV10, PBEsol and HSE06 the tetragonal cell has distorted with the cell's own period, and only 66 to 77% of the Hf and Zr that could have eight bonds keep them. That can halve its permittivity. The other methods are in a less distorted form. In r²SCAN+rVV10 the tetragonal cell would deform if it were wholly free, so its permittivity is only that of a held cell. The other methods weren't tested for that. The tetragonal phase's ions don't respond linearly to fields of ±1 MV/cm in r²SCAN+rVV10, so its linear values may hold only for much smaller ones.", "LDA": 58.6, "HSE06": 53.3}, {"member": "ZrO2", "r²SCAN+rVV10": 47.2, "r²SCAN": 56.6, "PBEsol": 50.7, "LDA": 39.0, "HSE06": 52.9}, {"member": "Hf0.75Zr0.25O2", "r²SCAN+rVV10": 64.9, "r²SCAN": 94.1, "PBEsol": 73.5, "LDA": 48.3, "HSE06": 78.9}, {"member": "Hf0.25Zr0.75O2", "r²SCAN+rVV10": 51.9, "r²SCAN": 62.7, "PBEsol": 55.9, "LDA": 41.2, "HSE06": 56.7}]}, {"quantity": "the monoclinic phase's mean static permittivity", "methods_and_checks": ["DFT, for one domain at 0 K, from structures that the learned potential PET-MAD proposed. Each functional has its own relaxations. Against measurements, the static permittivity of stress-free cells in r²SCAN+rVV10 had errors of −31 to +145% (8 values) in HfO2 and its alloys and −11 to +27% (6 values) in ZrO2 and its alloys."], "members": [{"member": "Hf0.5Zr0.5O2", "r²SCAN+rVV10": 18.2, "r²SCAN": 18.6, "PBEsol": 19.1, "LDA": 18.1, "HSE06": 17.9}, {"member": "HfO2", "r²SCAN+rVV10": 17.0, "r²SCAN": 17.3, "PBEsol": 17.9, "LDA": 17.1, "HSE06": 16.7}, {"member": "ZrO2", "r²SCAN+rVV10": 19.2, "r²SCAN": 19.6, "PBEsol": 20.1, "LDA": 19.0, "HSE06": 18.9}, {"member": "Hf0.75Zr0.25O2", "r²SCAN+rVV10": 17.5, "r²SCAN": 17.8, "PBEsol": 18.4, "LDA": 17.5, "HSE06": 17.2}, {"member": "Hf0.25Zr0.75O2", "r²SCAN+rVV10": 18.8, "r²SCAN": 19.2, "PBEsol": 19.8, "LDA": 18.7, "HSE06": 18.5}], "agreement": {"margin": 0.2, "all methods": {"on_each_member's_sign": {"agree": 5, "disagree": 0}, "on_each_pair's_order": {"agree": 10, "disagree": 0}}, "r²SCAN against r²SCAN+rVV10": {"on_each_member's_sign": {"agree": 5, "disagree": 0}, "on_each_pair's_order": {"agree": 10, "disagree": 0}, "mean_difference": 0.36, "mean_absolute_difference_as_percent_of_the_mean_size": 2.0, "mean_absolute_difference_in_changes_between_members_as_percent_of_their_mean_size": 5.3}, "PBEsol against r²SCAN+rVV10": {"on_each_member's_sign": {"agree": 5, "disagree": 0}, "on_each_pair's_order": {"agree": 10, "disagree": 0}, "mean_difference": 0.92, "mean_absolute_difference_as_percent_of_the_mean_size": 5.1, "mean_absolute_difference_in_changes_between_members_as_percent_of_their_mean_size": 3.5}, "LDA against r²SCAN+rVV10": {"on_each_member's_sign": {"agree": 5, "disagree": 0}, "on_each_pair's_order": {"agree": 10, "disagree": 0}, "mean_difference": -0.06, "mean_absolute_difference_as_percent_of_the_mean_size": 0.6, "mean_absolute_difference_in_changes_between_members_as_percent_of_their_mean_size": 12.3}, "HSE06 against r²SCAN+rVV10": {"on_each_member's_sign": {"agree": 5, "disagree": 0}, "on_each_pair's_order": {"agree": 10, "disagree": 0}, "mean_difference": -0.3, "mean_absolute_difference_as_percent_of_the_mean_size": 1.7, "mean_absolute_difference_in_changes_between_members_as_percent_of_their_mean_size": 0.0}}}]}